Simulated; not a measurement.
{"formula": "BaSrAuO3", "space_group": "C2/m", "property": "surface energy and work function", "of": {"face": "(1 0 0)", "termination": "2 O, with BaSr at 0.18 Å beneath it as cut"}, "method": {"name": "r²SCAN on a slab", "program": "dft", "known_error": "In our r²SCAN tests, work functions were 0.2 eV too low on average and up to 0.7 (37 faces of 16 crystals), and five elements' mean surface energies within 21% of measurement; compounds' are untested."}, "notes": ["The surface stress is rough: in our test on one face of a metal, it went from 0.8 to 1.9 N/m with the mesh and the thickness.", "The cut breaks 6.3 Ba–O (2.55 Å) and 6.3 Sr–O (2.47 Å) bonds per nm², for the two new faces together.", "The slab is bare and stoichiometric. A learned potential (PET-OMat) chose its cut and starting positions, from which r²SCAN relaxed it, with its middle held. A reconstruction may have been missed, and no other thickness was tried.", "The values leave out spin–orbit coupling.", "The remaining notes are on the crystal's structure and ground state.", "The ground state leaves out spin–orbit coupling, which may narrow its gap.", "r²SCAN can choose the wrong magnetic order, or give one to a crystal that really has none."], "caution": "Some of these results are doubtful; see the notes after them.", "values": {"surface_energy_J_per_m2": 0.69, "work_function_eV": 1.55, "tensile_surface_stress_averaged_over_directions_N_per_m": 1.9, "outer_atoms_move_out_from_slab_middle_A": {"O": 0.0}}, "structure": {"cell": {"a": 13.445, "b": 4.377, "c": 7.283, "beta": 105.53}, "sites": [["Ba", "4i", 0.1453, 0, 0.0747], ["Sr", "4i", 0.1467, 0, 0.5709], ["Au", "4i", 0.4982, 0, 0.7342], ["O", "4i", 0.0005, 0, 0.2682], ["O", "4i", 0.3375, 0, 0.6582], ["O", "4i", 0.3421, 0, 0.1844]], "relaxed_in": "r²SCAN", "starting_structure": "a calculated one from the Alexandria database", "slab": {"atoms": 48, "thickness_A": 13.0, "surface_cell": {"a": 7.28, "b": 8.75, "gamma": 90.0}}}, "ground_state": {"method": "r²SCAN", "program": "dft", "energy_above_hull_meV_per_atom": 78, "magnetic_order": "antiferromagnetic", "kind_of_order_is_decided_in_this_method": false}, "notes_on_the_results": {"notes": ["Those differ slightly, which adds to the error of any difference between the runs, and can by itself fail a check.", "Relaxed in a learned potential, the crystal itself gains a little by distorting, which may have lowered this surface energy by up to 0.05 J/m².", "The slab loses the crystal's weak moments, of up to 0.09 μB, so its energy is counted from the crystal without them. A run can lose moments even where they would lower its energy, so a slab with moments may be lower.", "The remaining notes are on the crystal's structure and ground state.", "The magnetic order is undecided, since the lowest states are too close to rank with confidence.", "In r²SCAN, a gap as narrow as this crystal's is often half the real one, or less."]}, "run_times": {"this_property": ["The learned potential PET-OMat, first guess at the structure, which DFT may not use (24 atoms): 9 s on 4 vCPUs (AMD EPYC).", "The learned potential PET-OMat, screening and relaxations of candidate slabs, 5 runs: from 95 s (at most 96 atoms, 1 face) to 5.9 min (at most 96 atoms, 12 faces) on 16 vCPUs, summing to 17 min.", "r²SCAN relaxation in a fixed cell, 5 runs (spin-polarised, cell with vacuum): from 84 s (48 atoms, 25 k-points, 5 steps) to 20 min (96 atoms, 15 k-points, 9 steps) on 16 vCPUs (AMD EPYC), summing to 28 min.", "r²SCAN single point, 11 runs: from 61 s (24 atoms, 616 k-points) to 12 min (96 atoms, 28 k-points, spin-polarised, cell with vacuum) on 16 vCPUs, summing to 46 min.", "r²SCAN single point (96 atoms, 28 k-points, spin-polarised, cell with vacuum): 7.1 min on 32 vCPUs (Intel Xeon).", "r²SCAN single point with band energies (48 atoms, 56 k-points, bands at 20 k-points, cell with vacuum): 93 s on 16 vCPUs (AMD EPYC).", "r²SCAN single point (48 atoms, 56 k-points, cell with vacuum): 2.3 min on 16 vCPUs (AMD EPYC).", "Together these used 29 vCPU-hours.", "These runs were for 3 cuts of its faces together."]}}